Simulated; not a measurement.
{"formula": "CaLaMg2Ag4", "space_group": "R-3m", "property": "optical response and colour of a metal", "method": {"name": "r²SCAN", "program": "dft", "known_error": "In our tests on 21 metals, its reflectance near 633 nm missed the measured one by 4 percentage points in the median, but by 19 to 28 in copper, TiN and AuAl₂, and in an earlier test by 38 in VN."}, "notes": ["The spectrum is that of independent particles, without local fields or spin–orbit coupling. The free electrons' damping isn't calculated, but taken as 0.1 eV. The transitions between bands are smeared by 0.1 eV, and their lifetimes, which would smooth peaks and dips, are left out.", "A reflectance is a flat surface's at normal incidence, and the colour is that of its mirror reflection in daylight. They and ε are means over polarisations. The film is free-standing and has that mean ε, and the sunlight is AM1.5G. The sphere is far smaller than the wavelength, and a value for a range is a mean over photon energy.", "r²SCAN puts the filled d bands of Ag too high, so any transitions from them begin too low, in a true metal by some tenths of an eV. r²SCAN misplaces the f levels of La, so the transitions from or to them are unreliable.", "The lowest plasmon is taken as the first energy at which ε₁ rises through zero with an ε₂ under 2, or under 5 if that zero is sharp. The strongest peak of energy loss can lie far higher. Over 8 eV ε₁ often grazes zero, so the plasmon can be many eV wide, and another zero could have counted. Its energy hasn't been tested against measurement."], "caution": "The crystal's structure or ground state is in some doubt; see the notes after the results.", "values": {"unscreened_plasma_energy_of_free_electrons_eV": 4.05, "least_unscreened_plasma_energy_over_polarisations_eV": 3.84, "polarisation_of_plasmon_and_onset": "along c", "lowest_plasmon_eV": 10.72, "interband_onset_eV": null, "reflectance_percent": {"450 nm": 56, "550 nm": 72, "633 nm": 73, "650 nm": 73}, "permittivity_at_633_nm": {"ε1": -12, "ε2": 10}, "interband_ε2": {"0.5 eV": 134, "0.75 eV": 57, "1 eV": 26, "1.25 eV": 19, "1.5 eV": 17, "2 eV": 9.6, "3 eV": 4.3, "5 eV": 5.5}, "plasmonic_quality_−ε1/ε2_at_633_nm": 1.2, "colour_CIELAB": {"L*": 87, "a*": -3, "b*": 12, "C*": 13}, "sunlight_absorbed_by_an_opaque_piece_percent": 28, "daylight_through_a_10_nm_film_percent": 43, "width_of_hyperbolic_range_eV": 0.0, "absorption_of_a_small_sphere_in_water_um2_per_um3": {"400 to 700 nm": 38, "700 to 1350 nm": 4.3}, "mean_interband_ε2_from_800_to_2500_nm": 42}, "structure": {"cell": {"a": 5.088, "c": 24.333}, "sites": [["Ca", "3a", 0, 0, 0], ["La", "3b", 0, 0, 0.5], ["Mg", "6c", 0, 0, 0.2508], ["Ag", "6c", 0, 0, 0.1239], ["Ag", "6c", 0, 0, 0.3708]], "relaxed_in": "r²SCAN", "starting_structure": "a calculated one from the Alexandria database"}, "ground_state": {"method": "r²SCAN", "program": "dft", "energy_above_hull_meV_per_atom": 48, "magnetic_order": "none"}, "notes_on_the_results": {"notes": ["The free electrons' plasma energy is 4.05 eV (3.8 across c and 4.4 along c). The plasmon is given for light polarised along c, where the crystal conducts best. That polarisation's ε₁ first rises through zero at 4.11 eV, but with an ε₂ of 3.8 that is too damped to count as a plasmon. With such a loss a zero counts only if its width is under a fifth of its energy, and this one's width is more than that energy. The lowest zero that is sharp, or has little loss, is the plasmon at 10.72 eV.", "Up to 8 eV, the mean ε₂ of the transitions between bands has a local peak of 5.8 at 5.3 eV. For light polarised along c, the ε₂ of the transitions between bands is already over 1 at 0.3 eV, the lowest energy that is looked at, so no onset is given. A clear window, in which it stays under 1 just above the plasmon, is looked for only where the plasmon lies under 5 eV.", "At 633 nm, depending on the polarisation, it reflects 71% across c and 76% along c, a contrast of 4 points by the unrounded values.", "Between 0.5 and 5 eV, a small sphere of it in water absorbs with its most prominent peak at 3.52 eV, where its cross-section for each volume is 77 μm² per μm³ and ε is −2.5 + 3.7i for the polarisation that absorbs most. The sphere's plasmon needs ε₁ near −3.5 and a small ε₂.", "From 4.77 eV to 5.27 eV, ε₁ is negative for one polarisation and positive for another, and that is the widest of several such stretches. But to count as hyperbolic it has to be larger in size than ε₂ in both, and no such range is 0.05 eV wide. Within that stretch it comes nearest at 5.10 eV, where ε is −0.51 + 5.7i across c and 0.45 + 5.1i along c.", "The remaining notes are on the crystal's structure and ground state.", "Started from a learned potential's guess instead, DFT relaxes the crystal into another form, with space group R-3m and 23.51 Å³ per atom, which is 12 meV per atom lower, and which the energy above the hull doesn't count."]}, "run_times": {"this_property": ["r²SCAN single point with independent-particle optics (8 atoms, 392 k-points, 129 bands, k·p interpolation between the k-points): 1.9 min on 4 vCPUs (AMD EPYC)."]}}